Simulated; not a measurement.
{"formula": "Zr3NiO", "space_group": "Cmcm", "property": "surface energy and work function", "of": {"face": "(0 1 0)", "termination": "half a plane of O, with Zr at 0.72 Å beneath it as cut"}, "method": {"name": "r²SCAN on a slab", "program": "dft", "known_error": "In our r²SCAN tests, work functions were 0.2 eV too low on average and up to 0.7 (37 faces of 16 crystals), and five elements' mean surface energies within 21% of measurement; compounds' are untested."}, "notes": ["The surface stress is rough: in our test on one face of a metal, it went from 0.8 to 1.9 N/m with the mesh and the thickness.", "The cut leaves half of one plane on each side, and a face that ends in a whole plane can have very different values.", "The cut breaks 34.1 Zr–Zr (3.14 to 3.23 Å) and 20.5 Zr–O (2.29 to 2.31 Å) bonds per nm², for the two new faces together.", "The slab is bare and stoichiometric. A learned potential (PET-OMat) chose its cut and starting positions, from which r²SCAN relaxed it. A reconstruction may have been missed, and no other thickness was tried."], "structure": {"cell": {"a": 3.334, "b": 10.944, "c": 8.79}, "sites": [["Zr", "4c", 0, 0.0658, 0.25], ["Zr", "8f", 0, 0.3649, 0.0595], ["Ni", "4c", 0, 0.7558, 0.25], ["O", "4a", 0, 0, 0]], "relaxed_in": "r²SCAN", "starting_structure": "a calculated one from the Materials Project", "slab": {"atoms": 60, "thickness_A": 16.4, "surface_cell": {"a": 6.67, "b": 8.79, "gamma": 90.0}}}, "values": {"surface_energy_J_per_m2": 1.55, "work_function_eV": 3.53, "tensile_surface_stress_averaged_over_directions_N_per_m": 0.8, "outer_atoms_move_out_from_slab_middle_A": {"O": -0.27}}, "ground_state": {"method": "r²SCAN", "program": "dft", "energy_above_hull_meV_per_atom": 0, "magnetic_order": "none"}, "notes_on_the_results": {"notes": ["Another cut of this face gives 1.67 J/m², as the mean of its two sides."]}, "run_times": {"this_property": ["The learned potential PET-OMat, first guess at the structure, which DFT may not use (10 atoms): 9 s on 4 vCPUs (AMD EPYC).", "The learned potential PET-OMat, screening and relaxations of candidate slabs, 3 runs (at most 112 atoms): from 30 s (1 face) to 2.6 min (14 faces) on 16 vCPUs, summing to 4.4 min.", "r²SCAN relaxation in a fixed cell, 6 runs (cell with vacuum): from 61 s (30 atoms, 55 k-points, 5 steps) to 4.4 min (60 atoms, 22 k-points, 6 steps) on 16 vCPUs (AMD EPYC), summing to 14 min.", "r²SCAN single point, 12 runs: from 27 s (10 atoms, 1,360 k-points) to 3.1 min (60 atoms, 51 k-points, cell with vacuum) on 16 vCPUs (AMD EPYC), summing to 15 min.", "Together these used 8.8 vCPU-hours.", "These runs were for 6 cuts of its faces together."]}}